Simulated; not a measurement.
{"formula": "V3O2F5", "space_group": "Immm", "property": "band gap and magnetic moments under pressure", "method": {"name": "r²SCAN+U (U = 1 eV on V), from cells of slightly less and more volume with the shape and atoms relaxed, at 0 K", "program": "dft", "known_error": "In our tests of r²SCAN on nine mostly stiff crystals without moments, the gap's dE/d ln V was on average 1.0 eV from the measured one and its dE/dP 7 meV per GPa, though a soft crystal's error per GPa can be many times that, and those tests say nothing of a magnet's slopes."}, "notes": ["The remaining notes are on the crystal's structure and ground state.", "In our tests on five chlorides and bromides, the gap in r²SCAN with a U was up to 1.5 eV too narrow. We have tested no fluoride, whose gap may be several eV too narrow.", "r²SCAN+U can choose the wrong magnetic order, or give one to a crystal that really has none."], "caution": "Some of these results are doubtful; see the notes after them.", "structure": {"cell": {"a": 6.278, "b": 7.371, "c": 13.608}, "sites": [["V", "4i", 0, 0, 0.1155], ["V", "8k", 0.25, 0.25, 0.25], ["O", "8m", 0.2249, 0, 0.2088], ["F", "4e", 0.1931, 0, 0], ["F", "8l", 0, 0.219, 0.3338], ["F", "8l", 0, 0.2775, 0.149]], "relaxed_in": "r²SCAN+U (U = 1 eV on V)", "starting_structure": "a calculated one from the Alexandria database"}, "values": {"gap_slope_with_pressure_meV_per_GPa": -2.4, "gap_slope_with_log_volume_eV": 0.13, "least_direct_gap_slope_with_log_volume_eV": -0.57, "log_moment_slope_with_log_volume": 0.12, "hydrostatic_bulk_modulus_GPa": 52.6}, "ground_state": {"method": "r²SCAN+U", "program": "dft", "energy_above_hull_meV_per_atom": 115, "band_gap_eV": 0.96, "magnetic_order": "antiferromagnetic", "kind_of_order_is_decided_in_this_method": false}, "notes_on_the_results": {"notes": ["With 2% less and more volume (steps of 0.02 in ln V), and the shape and atoms relaxed, in the same magnetic order, the pressure changes by +1.07 and −1.03 GPa, which is a bulk modulus of 52.6 GPa. Each 1% of volume changes a by 0.35%, b by 0.09% and c by 0.56%.", "The r²SCAN+U gap changes by −5 meV when squeezed and by 0 meV when stretched, so dE/d ln V is 0.13 eV and dE/dP is −2.4 meV per GPa. The two sides differ, so that slope is rough.", "The least direct gap changes by +12 meV when squeezed and by −10 meV when stretched, so its dE/d ln V is −0.57 eV and its dE/dP is 10.9 meV per GPa.", "The integral of the spin density's size, which is 0.63 μB per atom, changes by −0.23% when squeezed and by +0.24% when stretched, so d ln m/d ln V is 0.12.", "A slope of under 1 eV in the volume is within the method's error, so even its sign is unsure.", "The remaining notes are on the crystal's structure and ground state.", "The magnetic order is undecided, since the lowest states are too close to rank with confidence.", "The gap depends on the order: in r²SCAN+U and on the same k-points, another state, with a net moment of 6.0 μB per formula unit, has a gap that is 0.14 eV narrower."]}, "run_times": {"this_property": ["r²SCAN+U relaxation in a fixed cell, 6 runs (40 atoms, 64 k-points, spin-polarised): from 43 s (2 steps) to 84 s (5 steps) on 16 vCPUs (AMD EPYC), summing to 6.6 min.", "r²SCAN+U single point with band energies, 3 runs (40 atoms, 64 k-points, bands at 35 k-points, spin-polarised): 42 to 48 s each on 16 vCPUs (AMD EPYC), summing to 2.3 min.", "Together these used 2.4 vCPU-hours."]}}